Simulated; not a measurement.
{"formula": "Sc8IrAu2", "space_group": "C2/m", "property": "Mössbauer parameters", "of": {"nucleus": "197Au"}, "method": {"name": "r²SCAN", "program": "dft", "known_error": "Those of linear gold(I) were 11 to 38% too small, and those of square-planar gold(III) up to 1.9 mm/s off, most of all where the measured one is near zero. These runs use the DFT code's usual PAW data, as the ground state did."}, "notes": ["The hyperfine field rests on the calculated magnetic order, leaves out its orbital and dipolar parts, which can be as large, and isn't given as a value. It has hardly been tested at this nucleus, and may be several times off.", "Spin–orbit coupling is left out, which can move the gradients at and beside Ir and Au. In our tests it moved some heavy elements' by next to nothing, and Bi's in Bi₂Se₃ by over half.", "The gradients are those of the magnetic state, whose order, uneven filling of the orbitals or slight distortion can give a site a gradient or an asymmetry that the structure's symmetry forbids.", "The line was fitted to shifts from −1.47 to +2.45 mm/s, so one outside that range may be further off.", "The remaining notes are on the crystal's structure and ground state.", "r²SCAN can give a metal moments that are too large, or that the real one lacks, and can choose the wrong order."], "caution": "The crystal's structure or ground state is in some doubt; see the notes after the results.", "values": {"sites": {"Au": {"isomer_shift_mm_per_s": null, "quadrupole_splitting_mm_per_s": -2.15, "Vzz_1e21_V_per_m2": -19.4, "asymmetry": 0.51, "Vzz_axis": "along b", "contact_hyperfine_field_T": null}}}, "structure": {"cell": {"a": 16.013, "b": 4.795, "c": 6.412, "beta": 109.12}, "sites": [["Sc", "4i", 0.0938, 0, 0.4399], ["Sc", "4i", 0.162, 0, 0.9601], ["Sc", "4i", 0.3035, 0, 0.7067], ["Sc", "4i", 0.4744, 0, 0.2131], ["Ir", "2a", 0, 0, 0], ["Au", "4i", 0.3172, 0, 0.2985]], "relaxed_in": "r²SCAN", "starting_structure": "a guess, made by putting other elements into a known structure and scaling its cell"}, "ground_state": {"method": "r²SCAN", "program": "dft", "energy_above_hull_meV_per_atom": 10, "magnetic_order": "ferromagnetic", "kind_of_order_is_decided_in_this_method": false}, "notes_on_the_results": {"notes": ["The parameters are for atoms at rest. Velocities are for the γ ray of 77.3 keV. The splitting has the sign of eQVzz, for the ground level's tabulated quadrupole moment Q of +547 mb (Stone, IAEA, INDC(NDS)-0833, 2021).", "At Au the isomer shift comes out as +6.17 mm/s.", "At Au the calculation gives a contact hyperfine field of +0.2 T, counted as positive along the crystal's net spin moment.", "By Löwdin's projections in the DFT code, Au's d orbitals hold 9.49 electrons, and dxy + dx²−y² − (dxz + dyz)/2 − dz² is 0.00, with z along the axis of Vzz. These counts move charge from anions to cations, so they compare only between sites with like neighbours, and to about 0.03 electron. A positive imbalance makes Vzz more positive, but uneven p orbitals, which aren't counted, often outweigh it.", "The isomer shift is against a source in Pt, from the density at the nucleus by a straight line that is fitted to the measured shifts of 12 sites. It misses those by nearly a fifth of their range, so the shift isn't given as a value.", "The remaining notes are on the crystal's structure and ground state.", "The magnetic order is undecided, since the lowest states are too close to rank with confidence."]}, "run_times": {"this_property": ["r²SCAN single point with electric field gradients (11 atoms, 960 k-points, spin-polarised): 2.8 min on 16 vCPUs (Intel Xeon).", "r²SCAN single point with electric field gradients on a coarser k-mesh as a check (11 atoms, 432 k-points, spin-polarised): 2.5 min on 16 vCPUs (Intel Xeon).", "r²SCAN single point (11 atoms, 432 k-points, spin-polarised): 71 s on 16 vCPUs (AMD EPYC).", "Together these used 1.7 vCPU-hours."]}}